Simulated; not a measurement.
{"formula": "Ba2Au5Bi3", "space_group": "Ibam", "property": "electric field gradients and quadrupole couplings", "method": {"name": "r²SCAN+rVV10", "program": "dft", "known_error": "These runs use's own PAW data, which differ from the ground state's."}, "notes": ["Spin–orbit coupling is left out, which can move the gradients at and beside Au and Bi. In our tests it moved some heavy elements' by next to nothing, and Bi's in Bi₂Se₃ by over half."], "caution": "Some of these results are doubtful; see the notes after them.", "structure": {"cell": {"a": 11.403, "b": 13.701, "c": 6.977}, "sites": [["Ba", "8j", 0.2344, 0.1273, 0], ["Au", "4a", 0, 0, 0.25], ["Au", "8g", 0, 0.2735, 0.25], ["Au", "8j", 0.1454, 0.3781, 0], ["Bi", "4b", 0.5, 0, 0.25], ["Bi", "8j", 0.1147, 0.8648, 0]], "relaxed_in": "r²SCAN+rVV10", "starting_structure": "a calculated one from the Alexandria database"}, "values": {"sites": {"Ba": {"Vzz_1e21_V_per_m2": 1.31, "asymmetry": 0.38, "isotope": "137Ba", "quadrupole_coupling_size_MHz": 7.47, "highest_NQR_line_MHz": 3.82}, "Au1": {"Vzz_1e21_V_per_m2": -2.91, "asymmetry": 0.43, "isotope": "197Au", "quadrupole_coupling_size_MHz": 38.5, "highest_NQR_line_MHz": 19.8}, "Au2": {"Vzz_1e21_V_per_m2": 2.93, "asymmetry": 0.76, "isotope": "197Au", "quadrupole_coupling_size_MHz": 38.7, "highest_NQR_line_MHz": 21.1}, "Au3": {"Vzz_1e21_V_per_m2": -7.97, "asymmetry": 0.39, "isotope": "197Au", "quadrupole_coupling_size_MHz": 105, "highest_NQR_line_MHz": 54.0}, "Bi1": {"Vzz_1e21_V_per_m2": -56.5, "asymmetry": 0.07, "Vzz_axis": "along a", "isotope": "209Bi", "quadrupole_coupling_size_MHz": 577, "highest_NQR_line_MHz": 96.1}, "Bi2": {"Vzz_1e21_V_per_m2": 16.1, "asymmetry": 0.71, "Vzz_axis": "at 36° to its shortest bond (to Au)", "isotope": "209Bi", "quadrupole_coupling_size_MHz": 164, "highest_NQR_line_MHz": 26.2}}}, "ground_state": {"method": "r²SCAN+rVV10", "program": "dft", "energy_above_hull_meV_per_atom": 47, "magnetic_order": "none"}, "notes_on_the_results": {"notes": ["The gradients are for atoms at rest. Vzz is the tensor's principal value of largest size. A coupling is the size of eQVzz/h, for the isotope's tabulated quadrupole moment Q (Stone, IAEA, INDC(NDS)-0833, 2021, and for Bi arXiv:2503.19488). A site's number counts its element's sites in the structure's order.", "At Bi2, a coarser mesh of k-points changes the gradient by 5%.", "By Löwdin's projections in the DFT code, Bi1's p orbital along the axis of Vzz holds 1.33 electrons, and the two across it 1.07 each on average; Bi2's p orbital along the axis of Vzz holds 1.16 electrons, and the two across it 1.22 each on average. These counts move charge from anions to cations, so they compare only between sites with like neighbours, and to about 0.03 electron. In our tests such counts followed large changes of a gradient, but not always those of about 10%.", "The gradient at Au1, Au2 and Au3 is less sure than the known error says. Those of linear gold(I) were 11 to 38% too small, and those of square-planar gold(III) up to 1.9 mm/s off, most of all where the measured one is near zero.", "At Ba, Au1, Au2 and Au3, a coarser mesh of k-points may change the gradient by up to a quarter, or by 0.04 × 10²¹ V/m² where it is small."]}, "run_times": {"this_property": ["r²SCAN+rVV10 single point with electric field gradients (20 atoms, 360 k-points): 1.8 min on 16 vCPUs (Intel Xeon).", "r²SCAN+rVV10 single point with electric field gradients on a coarser k-mesh as a check (20 atoms, 192 k-points): 2.9 min on 4 vCPUs (Intel Xeon).", "r²SCAN+rVV10 single point (20 atoms, 192 k-points): 95 s on 16 vCPUs (Intel Xeon).", "Together these used 65 vCPU-minutes."]}}